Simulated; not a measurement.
{"formula": "GdIr3B2", "space_group": "P6/mmm", "property": "phonon-limited electrical resistivity", "method": {"name": "Harmonic phonons and their coupling to each spin's electrons by linear response in PBEsol, without spin–orbit coupling, and then the Boltzmann equation with the spins held in the ground state's order, whose result our own script scales to the converged plasma energies", "program": "dft", "known_error": "It leaves out magnons and disorder of the spins, and in our tests it gave 0.24 to 0.79 times the measured resistivities of seven magnets that are ordered at 300 K, and Fe's current a polarisation of 21%, against 77% measured in a film (arXiv:2412.20531), but no crystal in those tests has f electrons among its bands."}, "notes": ["The mesh of phonons stands for a supercell 12 Å wide.", "The resistivity that is given without an axis is the inverse of the conductivity's mean over directions, any mean free path is a mean too, and each plasma energy a root mean square.", "The current is shared between the spins by Ziman's formula, as if only phonons scattered, and no collision flipped a spin.", "Magnons and disorder of the spins are left out. They add to the resistivity and mix the two spins' currents, the more so the nearer the ordering temperature is, which isn't calculated here. PBEsol treats the f electrons of Gd as ordinary band electrons, which is wrong where they are nearly localised. Spin–orbit coupling, which mixes the spins, is left out too, and may matter with Ir.", "A magnet's phonons are interpolated plainly, with no correction from the mesh for the Fermi surface, which can put λ a fifth or more off.", "These numbers are for spins that are held in order, which can itself make directions differ. If the real crystal orders only below 300 K, or not at all, then at 300 K its current isn't polarised, and any disordered moments may scatter more than the phonons do.", "It's in PBEsol since we don't run r²SCAN's linear response on magnets.", "The remaining notes are on the crystal's structure and ground state.", "r²SCAN can choose the wrong magnetic order in a metal."], "caution": "Some of these results are doubtful; see the notes after them.", "structure": {"cell": {"a": 5.612, "c": 2.945}, "sites": [["Gd", "1a", 0, 0, 0], ["Ir", "3g", 0.5, 0, 0.5], ["B", "2c", "1/3", "2/3", 0]], "relaxed_in": "r²SCAN", "starting_structure": "a calculated one from the Materials Project"}, "values": {"resistivity_300K_microohm_cm": 42, "resistivity_by_axis_300K_microohm_cm": {"a": 76, "c": 22}, "current_weighted_mean_free_path_300K_nm": 4.4, "currents_spin_polarisation_towards_the_majority_percent": -6, "carriers_by_spin": {"majority": {"plasma_energy_eV": 3.1, "states_at_fermi_level_per_eV_per_atom": 0.18, "electron_phonon_coupling_lambda": 0.75, "transport_electron_phonon_coupling": 0.92}, "minority": {"plasma_energy_eV": 3.0, "states_at_fermi_level_per_eV_per_atom": 0.17, "electron_phonon_coupling_lambda": 0.66, "transport_electron_phonon_coupling": 0.73}}}, "ground_state": {"method": "r²SCAN", "program": "dft", "energy_above_hull_meV_per_atom": 10, "magnetic_order": "ferromagnetic", "kind_of_order_is_decided_in_this_method": false}, "notes_on_the_results": {"notes": ["The values aren't for the structure given, but for the one to which it relaxes again in PBEsol, where its volume is 1.0% smaller and its cell's proportions change by 10%. The moments within its atoms' spheres are 4% below the ground state's, and its net moment is 6.99 μB per formula unit, against the ground state's 7.30.", "Any mean free path isn't scaled to the converged plasma energies, and its convergence wasn't checked. With an eighth of the points on the mesh for the Fermi surface, the resistivity differs by up to 5%. For any spin that carries much of the current, the full mesh's density of states is within 3% of the converged one. The phonons' own mesh wasn't refined. At q = (0.5, 0, 0) and q = (0.5, 0, 0.5) in the reciprocal axes of the cell that is given, where a distortion would double the primitive cell, the phonons are merely interpolated, so an instability there could be missed.", "The remaining notes are on the crystal's structure and ground state.", "The magnetic order is undecided, since the lowest states are too close to rank with confidence."]}, "run_times": {"this_property": ["PBEsol single point, 2 runs (6 atoms, spin-polarised): 6 s (128 k-points) and 9 s (1,377 k-points) on 4 vCPUs.", "PBEsol relaxation (6 atoms, 637 k-points, spin-polarised, 7 steps): 18 s on 4 vCPUs (Intel Xeon).", "PBEsol relaxation (6 atoms, 1,377 k-points, spin-polarised, 9 steps): 8 s on 16 vCPUs (AMD EPYC).", "PBEsol DFPT electron–phonon coupling with its ground state and Boltzmann resistivity (6 atoms, 972 k-points, 36-point q-mesh, 18,432-point fine k- and q-mesh, spin-polarised): 32 min on 60 vCPUs (Intel Xeon).", "Together these used 32 vCPU-hours."]}}